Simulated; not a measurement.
{"formula": "Cr2O(PO4)", "space_group": "C2/c", "property": "phonon spectrum", "method": {"name": "harmonic phonons by finite displacements in r²SCAN+U", "program": "The DFT code for the forces and phonopy 4.13 for the interpolation, with our own scripts for the force constants and sums", "known_error": "In our tests of r²SCAN on magnetic insulators, mostly with a U, the highest optical frequency at Γ, without any longitudinal shift, was typically 1% from the measured one and at worst 35% (17 crystals), and the entropy, which lacks the spins' part, up to 22% too low (4)."}, "notes": ["The force constants are from frozen waves at 6 distinct wavevectors, on a superlattice that is at least 10 Å across.", "The LO–TO splitting is from Born charges and ε∞ found by perturbation theory with PBEsol+U, on the crystal as relaxed in PBEsol+U, with a U of 2.8 eV on Cr, so the longitudinal modes and the highest frequency are less sure than the rest.", "The optical frequencies at Γ are without the shift of the longitudinal modes.", "The sums over the modes are given whether or not the crystal survives to each temperature, and leave out anharmonicity, thermal expansion and the spins' part.", "An instability between the calculated wavevectors could be missed, as could a weak one to a uniform strain.", "The Debye temperature is that of a Debye spectrum with the same mean frequency, and can lie far from the usual one, which rests on the sound waves.", "The dispersion's lines are in the reciprocal axes of the conventional cell, and run from Γ up to the wave that doubles the primitive cell. A point with * is interpolated, which is least sure for the lowest branches, and can make a real mode imaginary. At ζ = 0 the longitudinal modes have their shift for that direction.", "Wavevectors q are in the reciprocal axes of the conventional cell. After ≡ comes the shortest equivalent one.", "The remaining notes are on the crystal's structure and ground state.", "In our tests on oxides, the gap in r²SCAN with a U missed measured ones by 0.5 eV on average, and was about as often too wide as too narrow.", "r²SCAN+U can choose the wrong magnetic order, or give one to a crystal that really has none."], "values": {"has_imaginary_modes": false, "highest_frequency_cm-1": 1173, "optical_frequencies_at_gamma_cm-1": [80, 107, 131, 138, 142, 151, 206, 215, 223, 251, 278, 286, 286, 300, 305, 325, 330, 331, 352, 366, 374, 413, 417, 425, 426, 450, 486, 515, 534, 543, 555, 555, 598, 614, 626, 638, 654, 975, 1011, 1021, 1025, 1056, 1063, 1068, 1104], "highest_longitudinal_frequency_at_gamma_cm-1": 1170, "frequencies_at_zone_boundary_cm-1": {"q = (1/2, 1/2, 0)": [71, 94, 107, 127, 138, 151, 173, 178, 187, 200, 215, 217, 245, 250, 267, 268, 275, 320, 323, 328, 331, 344, 357, 378, 383, 432, 446, 454, 455, 480, 512, 535, 551, 559, 589, 597, 619, 620, 651, 658, 992, 997, 1022, 1024, 1058, 1062, 1088, 1158], "q = (0, 0, 1/2)": [90, 90, 104, 104, 129, 129, 147, 147, 175, 175, 207, 207, 240, 240, 285, 285, 291, 291, 338, 338, 349, 349, 374, 374, 408, 408, 447, 447, 456, 456, 526, 526, 546, 546, 614, 614, 619, 619, 652, 652, 1012, 1012, 1026, 1026, 1062, 1062, 1104, 1104], "q = (1/2, 1/2, 1/2)": [92, 101, 110, 120, 137, 144, 155, 175, 182, 204, 217, 222, 237, 243, 268, 272, 280, 310, 311, 335, 339, 341, 353, 389, 405, 420, 431, 448, 461, 483, 521, 544, 546, 551, 571, 602, 604, 634, 647, 660, 984, 1009, 1019, 1019, 1057, 1067, 1075, 1173], "q = (1, 0, 0) ≡ (0, 1, 0)": [94, 113, 142, 154, 172, 181, 187, 191, 195, 213, 214, 223, 228, 239, 260, 274, 287, 297, 298, 316, 328, 337, 371, 372, 393, 416, 443, 451, 462, 472, 524, 546, 551, 559, 572, 601, 612, 625, 636, 658, 974, 995, 1018, 1022, 1077, 1087, 1108, 1119], "q = (1, 0, 1/2)": [124, 124, 138, 138, 158, 158, 187, 187, 197, 197, 225, 225, 243, 243, 256, 256, 304, 304, 315, 315, 328, 328, 362, 362, 415, 415, 444, 444, 466, 466, 538, 538, 558, 558, 583, 583, 621, 621, 647, 647, 986, 986, 1020, 1020, 1074, 1074, 1121, 1121]}, "dispersion_cm-1": {"(ζ, 0, 0)": {"ζ = 0": [0, 0, 0, 80, 108, 131, 138, 143, 151, 206, 216, 223, 253, 282, 286, 286, 300, 305, 325, 331, 335, 357, 366, 374, 413, 417, 426, 426, 450, 510, 515, 534, 543, 555, 594, 598, 614, 638, 642, 654, 1011, 1016, 1021, 1025, 1056, 1068, 1104, 1122], "ζ = 1/2*": [89, 102, 113, 125, 142, 158, 160, 174, 178, 206, 209, 220, 239, 242, 255, 264, 305, 315, 317, 332, 335, 340, 352, 384, 390, 432, 445, 445, 464, 478, 510, 537, 539, 560, 592, 597, 613, 634, 644, 658, 987, 1009, 1019, 1025, 1063, 1073, 1113, 1121], "ζ = 1": [94, 113, 142, 154, 172, 181, 187, 191, 195, 213, 214, 223, 228, 239, 260, 274, 287, 297, 298, 316, 328, 337, 371, 372, 393, 416, 443, 451, 462, 472, 524, 546, 551, 559, 572, 601, 612, 625, 636, 658, 974, 995, 1018, 1022, 1077, 1087, 1108, 1119]}, "(0, ζ, 0)": {"ζ = 0": [0, 0, 0, 80, 107, 133, 138, 142, 154, 206, 215, 229, 251, 278, 286, 286, 300, 309, 330, 331, 337, 352, 369, 374, 414, 417, 425, 426, 486, 498, 515, 534, 543, 555, 559, 598, 614, 627, 638, 668, 975, 1021, 1025, 1026, 1063, 1068, 1104, 1125], "ζ = 1/2*": [82, 86, 105, 113, 136, 145, 165, 171, 178, 196, 217, 221, 242, 264, 269, 276, 293, 302, 317, 332, 340, 351, 365, 383, 383, 419, 435, 437, 480, 482, 526, 542, 547, 555, 557, 598, 612, 633, 636, 663, 980, 998, 1017, 1025, 1070, 1080, 1105, 1127], "ζ = 1": [94, 113, 142, 154, 172, 181, 187, 191, 195, 213, 214, 223, 228, 239, 260, 274, 287, 297, 298, 316, 328, 337, 371, 372, 393, 416, 443, 451, 462, 472, 524, 546, 551, 559, 572, 601, 612, 625, 636, 658, 974, 995, 1018, 1022, 1077, 1087, 1108, 1119]}, "(0, 0, ζ)": {"ζ = 0": [0, 0, 0, 80, 112, 131, 138, 142, 151, 206, 215, 223, 253, 286, 286, 291, 300, 305, 325, 331, 336, 357, 366, 374, 413, 417, 426, 426, 450, 486, 515, 534, 543, 555, 598, 614, 626, 632, 638, 654, 1011, 1014, 1021, 1025, 1056, 1068, 1100, 1104], "ζ = 1/4*": [56, 67, 87, 97, 113, 130, 133, 147, 150, 196, 211, 222, 249, 265, 273, 288, 294, 310, 327, 336, 343, 358, 363, 386, 402, 407, 435, 441, 450, 477, 516, 538, 540, 553, 605, 613, 620, 628, 644, 655, 1011, 1013, 1023, 1026, 1058, 1065, 1103, 1104], "ζ = 1/2": [90, 90, 104, 104, 129, 129, 147, 147, 175, 175, 207, 207, 240, 240, 285, 285, 291, 291, 338, 338, 349, 349, 374, 374, 408, 408, 447, 447, 456, 456, 526, 526, 546, 546, 614, 614, 619, 619, 652, 652, 1012, 1012, 1026, 1026, 1062, 1062, 1104, 1104]}}, "density_of_states": {"bin_width_cm-1": 100, "percent_of_modes": [3, 17, 16, 15, 11, 11, 10, 0, 0, 3, 11, 3]}, "mean_frequency_cm-1": 468, "mean_frequency_by_element_cm-1": {"Cr": 271, "P": 651, "O": 511}, "debye_temperature_of_the_mean_frequency_K": 899, "widest_gap_cm-1": 306, "branch_groups": [{"branches": 40, "range_cm-1": [0, 668], "kinetic_energy_percent": {"O": 61, "Cr": 30}}, {"branches": 8, "range_cm-1": [974, 1173], "kinetic_energy_percent": {"O": 72, "P": 28}}], "zero_point_energy_meV_per_atom": 87.1, "vibrational_free_energy_meV_per_atom": {"50 K": 87, "100 K": 86, "200 K": 79, "298 K": 66, "600 K": -5, "1000 K": -153}, "vibrational_entropy_J_per_K_mol_atoms": {"50 K": 0.7, "100 K": 3.3, "200 K": 9.7, "298 K": 15.6, "600 K": 29.3, "1000 K": 41.0}, "isochoric_heat_capacity_J_per_K_mol_atoms": {"50 K": 1.9, "100 K": 6.1, "200 K": 12.8, "298 K": 16.7, "600 K": 21.9, "1000 K": 23.7}, "isochoric_specific_heat_at_298_K_J_per_g_K": 0.623, "mean_on_site_force_constant_N_per_m": {"Cr": 281, "P": 995, "O": 333}, "rms_displacement_along_one_axis_at_298_K_Å": {"Cr": 0.068, "P": 0.058, "O": 0.087}, "rms_displacement_along_one_axis_at_0_K_Å": {"Cr": 0.04, "P": 0.037, "O": 0.057}, "rms_displacement_by_axis_at_298_K_Å": {"Cr": {"a": 0.062, "b": 0.07, "c": 0.074}, "P": {"a": 0.053, "b": 0.059, "c": 0.058}, "O": {"a": 0.075, "b": 0.085, "c": 0.094}}}, "structure": {"cell": {"a": 7.382, "b": 8.049, "c": 6.98, "beta": 120.32}, "sites": [["Cr", "4a", 0, 0, 0], ["Cr", "4c", 0.25, 0.25, 0], ["P", "4e", 0, 0.4021, 0.25], ["O", "4e", 0, 0.8639, 0.25], ["O", "8f", 0.0472, 0.2906, 0.1046], ["O", "8f", 0.1902, 0.4807, 0.8785]], "relaxed_in": "r²SCAN+U (U = 1 eV on Cr)", "starting_structure": "a calculated one from the Materials Project"}, "ground_state": {"method": "r²SCAN+U", "program": "dft", "energy_above_hull_meV_per_atom": 40, "magnetic_order": "antiferromagnetic"}, "notes_on_the_results": {"notes": ["The zone's boundary is listed only where a wave doubles the cell. The softest mode there has 71% of its kinetic energy on O and 25% on Cr. O moves furthest.", "The forces are those of its calculated antiferromagnetic order at 0 K."]}, "run_times": {"this_property": ["r²SCAN+U single point, 124 runs (spin-polarised): from 21 s (16 atoms, 192 k-points) to 1.7 min (32 atoms, 96 k-points) on 16 vCPUs, summing to 2.2 h.", "PBEsol+U single point, 5 runs (16 atoms, spin-polarised): from 6 s (32 k-points, light settings) to 28 s (200 k-points) on 4 vCPUs, summing to 61 s.", "PBEsol+U search for the lowest filling of the orbitals, 2 runs (16 atoms, 18 k-points, spin-polarised, light settings): 4 to 7 s each on 4 vCPUs.", "PBEsol+U relaxation (16 atoms, 60 k-points, spin-polarised, 7 steps): 55 s on 4 vCPUs (Intel Xeon Platinum 8488C).", "PBEsol+U single point with band energies (16 atoms, 200 k-points, bands at 149 k-points, spin-polarised): 4 s on one H100 GPU.", "PBEsol+U single point with band energies (16 atoms, 200 k-points, bands at 82 k-points, spin-polarised): 51 s on 4 vCPUs (Intel Xeon 6975P-C).", "PBEsol+U DFPT permittivity and Born charges with their ground state (16 atoms, 147 k-points, 256-point k-mesh for the field's response in a reduced basis, spin-polarised): 2.7 min on 16 vCPUs (AMD EPYC).", "phonopy, phonon spectrum and thermal properties from given force constants (16 atoms): 6 s on 4 vCPUs (AMD EPYC).", "phonopy, phonon density of states from given force constants (16 atoms): 3 s on 4 vCPUs (AMD EPYC).", "phonopy, phonon dispersion from given force constants (16 atoms): 2 s on 4 vCPUs (AMD EPYC).", "Together these used 36 vCPU-hours and 4 s of an H100."]}}